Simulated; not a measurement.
{"formula": "YPd3", "space_group": "Pm-3m", "property": "an error bar on a formation energy", "method": {"name": "BEEF-vdW's ensemble, starting from the crystal as relaxed in r²SCAN", "program": "VASP 6.6.1", "settings": {"compare": "elements"}, "run_in": "BEEF-vdW", "as_run": ["Energies in BEEF-vdW, by VASP. Each spread is one standard deviation over its ensemble of functionals, with the structures and densities held.", "The crystal was relaxed again in BEEF-vdW, without spin, as its ground state had no moments, and its volume grew by 5.0%."], "by_quantity": ["formation energy: BEEF-vdW, with its ensemble's spread"], "in_general": "The crystal, its elements and competing phases are relaxed in BEEF-vdW, which has an ensemble of variants (Wellendorff et al., 2012). All variants are GGAs with the same dispersion, so their spread misses shared errors. Of our 124 nonmagnetic compounds, 65% had a measured enthalpy within one spread. BEEF-vdW's formation enthalpies averaged 0.18 eV per atom too shallow for insulators, 0.12 for carbides, nitrides and borides, and about right for intermetallics. VASP gives the energies, their parts, forces and stresses, and ASE makes the ensemble's members from the parts. Our own scripts step the structures to their minima, take differences between phases, and work out the members' spread and shares."}, "notes": ["Energies in BEEF-vdW, by VASP. Each spread is one standard deviation over its ensemble of functionals, with the structures and densities held.", "It wasn't set against any competing phase."], "values": {"formation_energy_in_BEEF-vdW_in_eV_per_atom": -0.881, "spread_of_the_formation_energy_over_BEEF-vdW's_ensemble_in_eV_per_atom": 0.089}, "structure": {"cell": {"a": 4.095}, "sites": [["Y", "1a", 0, 0, 0], ["Pd", "3c", 0, 0.5, 0.5]], "relaxed_in": "r²SCAN", "starting_structure": "a measured one from the Crystallography Open Database"}, "notes_on_the_results": {"notes": ["The crystal was relaxed again in BEEF-vdW, without spin, as its ground state had no moments, and its volume grew by 5.0%.", "Formation energy: −0.881 eV per atom, with a spread of 0.089, from hcp Y (space group P6_3/mmc) and fcc Pd (space group Fm-3m, ferromagnetic in BEEF-vdW, unlike the real metal)."], "on_the_method": {"uncertainty_of_the_calculation": {"formation energy": "0.09 eV per atom"}}}, "run_times": {"this_calculation": ["VASP, BEEF-vdW single point (4 atoms, 5×5×5 k-mesh, light settings): 16 s on 16 vCPUs (AMD EPYC).", "The learned potential PET-OMat, finite-difference Hessian to precondition DFT's relaxation, 2 runs (4 atoms): 7 to 8 s each on 4 vCPUs (AMD EPYC).", "VASP, BEEF-vdW relaxation, 2 runs (4 atoms): 2.8 min (250 k-points, 4 steps) and 5.0 min (1,458 k-points, 3 steps) on 16 vCPUs (Intel Xeon).", "VASP, BEEF-vdW single point with its error ensemble, 3 runs: from 35 s (2 atoms, 2,250 k-points) to 57 s (4 atoms, 1,458 k-points) on 16 vCPUs, summing to 2.3 min.", "Together these used 2.8 vCPU-hours."]}}